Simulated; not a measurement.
{"series": "AlF2I* → AlFI* + F*, on the clean faces of conductors", "what_changes": "the face", "about": "These values are gathered from the members' own records, and the series may have further members that aren't given here. A pair of members is compared in the methods that have both. The methods disagree on it if two put it in opposite orders, each by more than any stated margin, and it's otherwise too close to tell if one is within that margin. Signs are counted likewise. A percentage is null where the mean size is within the margin. Agreement between methods doesn't show that they're right.", "quantities": [{"quantity": "the reaction's energy, in eV", "methods_and_checks": ["Plane-wave PAW DFT. rev-vdW-DF2 made the structures and vibrations, from starts that learned potentials proposed, and r²SCAN+rVV10, optB88-vdW and RPBE are single points on those structures. optB88-vdW is close kin to rev-vdW-DF2, so their agreement shows little, and RPBE has no dispersion, so it binds large fragments too weakly. A star marks what is adsorbed. Each fragment is alone in its cell on a clean face, where a film that grows is crowded and rough. Energies are electronic, with no zero-point energy unless they say so. Against 9 binding energies of H, O and small molecules on Ru, Rh and Ir, derived from measurements, the mean absolute error was 0.33 eV (29% of the mean size) in rev-vdW-DF2, 0.49 (43%) in r²SCAN+rVV10, 0.33 (29%) in optB88-vdW and 0.29 (25%) in RPBE. In rev-vdW-DF2, all of them were too strong. RPBE's error is mostly that of NH₃ and two alkanes, which it binds too weakly or not at all. In rev-vdW-DF2, 7 differences between them of over 0.2 eV (0.61 on average) were 25% off, and 100% had the right sign. So rev-vdW-DF2 missed our pass mark (0.2 eV and 25%, with differences under 50% off and 85% right in sign). Trends between faces are barely tested. No measured case had a halogen, a precursor or a large ligand, or was on Mo or a compound. In all 26 whole reactions that were checked against tabulated enthalpies (of metal halides, carbonyls and RuO₄), all four methods put the way from the gaseous precursor to the film too far uphill, by a mean 1.6 to 1.9 eV a molecule (47% to 57% of the mean size). Their spread doesn't show this error, and how it's shared among the steps is unknown."], "members": [{"member": "Al₃Ta(110)", "rev-vdW-DF2": 0.77, "r²SCAN+rVV10": 0.88, "optB88-vdW": 0.79, "RPBE": 0.69}, {"member": "Al₃Ti(110)", "rev-vdW-DF2": 0.48, "r²SCAN+rVV10": 0.54, "optB88-vdW": 0.5, "RPBE": 0.42}, {"member": "CoAl(110)", "note": "AlF2I* has a pose 1.02 eV lower in rev-vdW-DF2 that counts as broken, though its Al–I distance is only 3.45 Å, so its energy depends on where a bond is taken to end. AlFI* is 0.50 eV higher in rev-vdW-DF2 in the lowest pose found with no bond past the usual limit.", "rev-vdW-DF2": -0.37, "r²SCAN+rVV10": -0.61, "optB88-vdW": -0.19, "RPBE": -0.12}, {"member": "D0₂₃-ZrAl₃(110)", "rev-vdW-DF2": 0.25, "r²SCAN+rVV10": 0.31, "optB88-vdW": 0.28, "RPBE": 0.22}, {"member": "IrAl(110)", "note": "AlF2I* has a pose 0.24 eV lower in rev-vdW-DF2 that counts as broken, though its Al–I distance is only 3.50 Å, so its energy depends on where a bond is taken to end.", "rev-vdW-DF2": 0.95, "r²SCAN+rVV10": 1.09, "optB88-vdW": 0.93, "RPBE": 0.83}, {"member": "NiAl(100)", "rev-vdW-DF2": 0.16, "r²SCAN+rVV10": 0.26, "optB88-vdW": 0.16, "RPBE": 0.04}, {"member": "NiAl(110)", "note": "AlF2I* is 0.14 eV higher in rev-vdW-DF2 in the lowest pose found with no bond past the usual limit.", "rev-vdW-DF2": 0.8, "r²SCAN+rVV10": 0.99, "optB88-vdW": 0.68, "RPBE": 0.53}, {"member": "Ni₂Al₃(10-11)", "rev-vdW-DF2": 0.32, "r²SCAN+rVV10": 0.46, "optB88-vdW": 0.32, "RPBE": 0.21}, {"member": "RhAl(110)", "note": "AlF2I* has a pose 0.78 eV lower in rev-vdW-DF2 that counts as broken, though its Al–I distance is only 3.48 Å, so its energy depends on where a bond is taken to end. AlFI* has a pose 0.37 eV lower in rev-vdW-DF2 that counts as broken, though its Al–I distance is only 3.50 Å, so its energy depends on where a bond is taken to end.", "rev-vdW-DF2": 0.38, "r²SCAN+rVV10": 0.42, "optB88-vdW": 0.46, "RPBE": 0.4}, {"member": "γ-TiAl(110)", "rev-vdW-DF2": 0.41, "r²SCAN+rVV10": 0.51, "optB88-vdW": 0.44, "RPBE": 0.42}], "agreement": {"margin": 0.05, "all methods but RPBE": {"on_each_member's_sign": {"agree": 10, "disagree": 0}, "on_each_pair's_order": {"agree": 37, "disagree": 1, "too_close_to_tell": 7}}, "all methods": {"on_each_member's_sign": {"agree": 9, "disagree": 0, "too_close_to_tell": 1}, "on_each_pair's_order": {"agree": 37, "disagree": 1, "too_close_to_tell": 7}}, "r²SCAN+rVV10 against rev-vdW-DF2": {"on_each_member's_sign": {"agree": 10, "disagree": 0}, "on_each_pair's_order": {"agree": 39, "disagree": 0, "too_close_to_tell": 6}, "mean_difference": 0.07, "mean_absolute_difference_as_percent_of_the_mean_size": 24.1, "mean_absolute_difference_in_changes_between_members_as_percent_of_their_mean_size": 26.3}, "optB88-vdW against rev-vdW-DF2": {"on_each_member's_sign": {"agree": 10, "disagree": 0}, "on_each_pair's_order": {"agree": 41, "disagree": 0, "too_close_to_tell": 4}, "mean_difference": 0.022, "mean_absolute_difference_as_percent_of_the_mean_size": 10.2, "mean_absolute_difference_in_changes_between_members_as_percent_of_their_mean_size": 18.7}, "RPBE against rev-vdW-DF2": {"on_each_member's_sign": {"agree": 9, "disagree": 0, "too_close_to_tell": 1}, "on_each_pair's_order": {"agree": 40, "disagree": 0, "too_close_to_tell": 5}, "mean_difference": -0.051, "mean_absolute_difference_as_percent_of_the_mean_size": 21.9, "mean_absolute_difference_in_changes_between_members_as_percent_of_their_mean_size": 33.7}}}, {"quantity": "the barrier, as the rise from the reactants to the highest of them, the top and the products, in eV", "methods_and_checks": ["Plane-wave PAW DFT. rev-vdW-DF2 made the structures and vibrations, from starts that learned potentials proposed, and r²SCAN+rVV10, optB88-vdW and RPBE are single points on those structures. optB88-vdW is close kin to rev-vdW-DF2, so their agreement shows little, and RPBE has no dispersion, so it binds large fragments too weakly. A star marks what is adsorbed. Each fragment is alone in its cell on a clean face, where a film that grows is crowded and rough. Energies are electronic, with no zero-point energy unless they say so. Against 15 barriers of small molecules on Ru, Rh, Ir and NiAl, derived from measurements (three are those of functionals that match molecular beams, one of them RPBE), the mean absolute error was 0.41 eV (46% of the mean size) in rev-vdW-DF2, 0.50 (55%) in r²SCAN+rVV10, 0.35 (39%) in optB88-vdW and 0.16 (18%) in RPBE. On average rev-vdW-DF2 put the 7 from the gas 0.56 eV (77%) too low, the 5 splittings on the surface 0.29 eV (31%) too low and the 3 recombinations 0.28 eV (22%) too high. In rev-vdW-DF2, 29 differences between them of over 0.2 eV (0.87 on average) were 58% off, and 86% had the right sign. So rev-vdW-DF2 missed our pass mark (0.2 eV and 25%, with differences under 50% off and 85% right in sign). RPBE met it. Trends between faces are barely tested. No measured case had a halogen, a precursor or a large ligand, or was on Mo or a silicide. In all 26 whole reactions that were checked against tabulated enthalpies (of metal halides, carbonyls and RuO₄), all four methods put the way from the gaseous precursor to the film too far uphill, by a mean 1.6 to 1.9 eV a molecule (47% to 57% of the mean size). Their spread doesn't show this error, and how it's shared among the steps is unknown."], "members": [{"member": "Al₃Ta(110)", "rev-vdW-DF2": 0.77, "r²SCAN+rVV10": 0.88, "optB88-vdW": 0.79, "RPBE": 0.72}, {"member": "Al₃Ti(110)", "rev-vdW-DF2": 0.63, "r²SCAN+rVV10": 0.73, "optB88-vdW": 0.64, "RPBE": 0.57}, {"member": "CoAl(110)", "note": "AlF2I* has a pose 1.02 eV lower in rev-vdW-DF2 that counts as broken, though its Al–I distance is only 3.45 Å, so its energy depends on where a bond is taken to end. AlFI* is 0.50 eV higher in rev-vdW-DF2 in the lowest pose found with no bond past the usual limit.", "r²SCAN+rVV10": 0.52, "optB88-vdW": 0.64, "RPBE": 0.65}, {"member": "D0₂₃-ZrAl₃(110)", "rev-vdW-DF2": 0.51, "r²SCAN+rVV10": 0.6, "optB88-vdW": 0.51, "RPBE": 0.45}, {"member": "IrAl(110)", "note": "AlF2I* has a pose 0.24 eV lower in rev-vdW-DF2 that counts as broken, though its Al–I distance is only 3.50 Å, so its energy depends on where a bond is taken to end.", "rev-vdW-DF2": 1.12, "r²SCAN+rVV10": 1.26, "optB88-vdW": 1.01, "RPBE": 0.95}, {"member": "NiAl(100)", "rev-vdW-DF2": 0.5, "r²SCAN+rVV10": 0.63, "optB88-vdW": 0.51, "RPBE": 0.46}, {"member": "NiAl(110)", "note": "AlF2I* is 0.14 eV higher in rev-vdW-DF2 in the lowest pose found with no bond past the usual limit.", "rev-vdW-DF2": 0.8, "r²SCAN+rVV10": 0.99, "optB88-vdW": 0.68, "RPBE": 0.57}, {"member": "Ni₂Al₃(10-11)", "rev-vdW-DF2": 0.63, "r²SCAN+rVV10": 0.76, "optB88-vdW": 0.64, "RPBE": 0.56}, {"member": "RhAl(110)", "note": "AlF2I* has a pose 0.78 eV lower in rev-vdW-DF2 that counts as broken, though its Al–I distance is only 3.48 Å, so its energy depends on where a bond is taken to end. AlFI* has a pose 0.37 eV lower in rev-vdW-DF2 that counts as broken, though its Al–I distance is only 3.50 Å, so its energy depends on where a bond is taken to end.", "rev-vdW-DF2": 0.6, "r²SCAN+rVV10": 0.67, "optB88-vdW": 0.61, "RPBE": 0.57}, {"member": "γ-TiAl(110)", "rev-vdW-DF2": 0.64, "r²SCAN+rVV10": 0.77, "optB88-vdW": 0.66, "RPBE": 0.59}]}]}